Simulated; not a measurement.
{"formula": "Ni2PtTe6", "space_group": "C2/m", "property": "relaxed structure and formation energy", "method": {"name": "r²SCAN+rVV10", "program": "dft", "known_error": "On layered crystals in our tests, it missed measured formation enthalpies by 0.08 eV per atom and volumes by 1.9% on average. Its competing phases and elements may have used any of our builds. Put on one zero, their energies agreed within 0.13 meV per atom in nine of ten, but about one magnetic run in fifty ended in another state."}, "notes": ["A learned potential took the relaxation's first steps, and DFT finished it. No distortion of lower symmetry was looked for, except any that an order of spins or orbitals brings, so the crystal may be unstable against one.", "The values with spin–orbit coupling rest on a further run, with no atom moved. All the others leave it out.", "The hull is built from a list of measured and predicted phases of these elements, in the same method. Most of those were relaxed by a learned potential and then loosely by DFT, which in a few left the potential's cell as it was.", "In our tests the cohesive energies of 22 transition metals missed by 0.4 eV per atom on average, and a compound carries its elements' errors in proportion.", "The states at the Fermi level are averaged over about 0.1 eV.", "A label such as Te1 counts that element's sites, in the structure's order.", "The formation energy is relative to ferromagnetic fcc Ni, fcc Pt and trigonal Te.", "Our list of phases has no other structure of this formula, so none was compared."], "values": {"formation_energy_eV_per_atom": -0.299, "energy_above_hull_meV_per_atom": 6, "cohesive_energy_eV_per_atom": 3.74, "band_gap_eV": 0.0, "states_at_fermi_level_per_eV_per_atom": 0.47, "unenhanced_sommerfeld_coefficient_mJ_per_K2_per_mol_of_atoms": 1.1, "density_g_per_cm3": 8.49, "volume_Å3_per_atom": 23.43, "magnetic_order": "none", "list_of_orders": [{"order": "parallel spins (0.2 μB on Ni)", "energy_meV_per_magnetic_atom": -3.4}, {"order": "no moments", "energy_meV_per_magnetic_atom": 0}], "formation_energy_with_spin_orbit_eV_per_atom": -0.29, "band_gap_with_spin_orbit_eV": 0.0, "states_at_fermi_level_with_spin_orbit_per_eV_per_atom": 0.49, "dimensions_of_bonding": 2, "is_polar": false, "nearest_neighbours_Å": {"Ni–Te": 2.58, "Pt–Te": 2.68}, "neighbours": {"Ni": "6 Te (2 at 2.58, 2 at 2.59 and 2 at 2.60 Å) [NiTe₆ octahedron, angles 82 to 99°]", "Pt": "6 Te (4 at 2.68 and 2 at 2.70 Å) [PtTe₆ octahedron, angles 82 to 98°]", "Te1": "3 Ni (1 at 2.58 and 2 at 2.59 Å)", "Te2": "2 Ni at 2.60 Å and 1 Pt at 2.70 Å", "Te3": "1 Ni at 2.58 Å and 2 Pt at 2.68 Å"}, "shortest_distances_of_other_pairs_Å": {"Ni–Ni": 3.88, "Pt–Pt": 3.92, "Ni–Pt": 3.94}, "lowest_mixture_of_other_formulas": [{"formula": "NiTe2", "space_group": "P-3m1", "share_of_atoms": 0.667, "formation_energy_eV_per_atom": -0.245, "structure_is_from": "the Materials Project"}, {"formula": "PtTe2", "space_group": "P-3m1", "share_of_atoms": 0.333, "formation_energy_eV_per_atom": -0.427, "structure_is_from": "the Materials Project"}], "energy_above_that_mixture_meV_per_atom": 6}, "structure": {"cell": {"a": 12.595, "b": 3.919, "c": 8.579, "beta": 95.18}, "sites": [["Ni", "4i", 0.3303, 0, 0.6664], ["Pt", "2a", 0, 0, 0], ["Te", "4i", 0.1418, 0, 0.5222], ["Te", "4i", 0.1998, 0, 0.1428], ["Te", "4i", 0.4759, 0, 0.2067]], "relaxed_in": "r²SCAN+rVV10", "before_relaxation": {"source": "a calculated one from the Alexandria database", "space_group": "C2/m", "cell": {"a": 12.759, "b": 3.953, "c": 8.588, "beta": 94.25}, "sites": [["Ni", "4i", 0.3303, 0, 0.6663], ["Pt", "2a", 0, 0, 0], ["Te", "4i", 0.1435, 0, 0.5268], ["Te", "4i", 0.1981, 0, 0.1389], ["Te", "4i", 0.478, 0, 0.2114]]}}, "notes_on_the_results": {"notes": ["Through its 6 Te, Ni shares edges with 4 Ni and 2 Pt. Through its 6 Te, Pt shares edges with 4 Ni and 2 Pt.", "The strongest bonds, judged by their lengths, form layers, and the shortest contact between those is Te–Te at 3.46 Å.", "The relaxed crystal is itself among the listed phases, one from Alexandria.", "This is the lowest state found from 14 collinear starts. The list's distances and energies, per Ni, are from rougher runs with fewer k-points, on the structure relaxed from parallel spins. With the two compared states relaxed and with the full k-points, the lowest of them loses its moments."]}, "run_times": {"relaxation_and_ground_state": ["The learned potential PET-OMat, first guess at the structure, which DFT may not use (9 atoms): 10 s on 4 vCPUs (AMD EPYC).", "r²SCAN+rVV10 single point, 5 runs (9 atoms): from 12 s (160 k-points, light settings) to 19 s (48 k-points, spin-polarised) on 4 vCPUs (AMD EPYC), summing to 72 s.", "r²SCAN+rVV10 single point, 14 runs (spin-polarised, light settings): from 9 s (9 atoms, 144 k-points) to 69 s (18 atoms, 96 k-points) on 16 vCPUs (AMD EPYC), summing to 5.7 min.", "r²SCAN+rVV10 relaxation, 5 runs: from 19 s (9 atoms, 200 k-points, 7 steps) to 2.9 min (18 atoms, 240 k-points, spin-polarised, 5 steps) on 16 vCPUs (AMD EPYC), summing to 6.5 min.", "r²SCAN+rVV10 single point with band energies (9 atoms, 240 k-points, bands at 315 k-points): 21 s on 16 vCPUs (AMD EPYC).", "r²SCAN+rVV10 single point with density of states (9 atoms, 96 k-points, 768-point k-mesh for the density of states): 15 s on 16 vCPUs (AMD EPYC).", "r²SCAN+rVV10+SOC single point with density of states (9 atoms, 96 k-points, 768-point k-mesh for the density of states): 36 s on 16 vCPUs (AMD EPYC).", "Together these used 3.7 vCPU-hours."]}}